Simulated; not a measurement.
{"formula": "Ag3O2(CO3)2", "space_group": "P2_1/c", "property": "magnetic ordering temperature, exchange couplings and magnons", "method": {"name": "r²SCAN linear response, with a classical Monte Carlo", "program": "The DFT code and UppASD 6.0.2", "known_error": "Our tests had too few crystals with such spins to give its error."}, "notes": ["These values belong to the calculated collinear order, which may well not be the real one, and another order would have others.", "The spins are turned slightly, with all the electrons free to relax, and the energy is mapped on E = −Σ J e·e over pairs of unit vectors, so a positive J favours parallel spins.", "In our runs on cells with fewer spins, where it is known, the moment that turns with each is usually 4 to 30% larger than a spin's size as it's given here, and more for the heavier d metals. So the magnons' bandwidth, and any speed, are probably too high by as much.", "The response is on a k-mesh of 48 points, with 532 empty bands and a smearing of 0.05 eV.", "The Curie–Weiss temperature is much rougher than an ordering temperature, and can have the wrong sign where couplings compete.", "An element's sites are numbered as they come in the structure.", "The remaining notes are on the crystal's structure and ground state.", "r²SCAN can choose the wrong magnetic order, or give one to a crystal that really has none."], "caution": "Some of these results are doubtful; see the notes after them.", "structure": {"cell": {"a": 5.149, "b": 5.999, "c": 11.204, "beta": 91.95}, "sites": [["Ag", "2a", 0, 0, 0], ["Ag", "4e", 0.2441, 0.0081, 0.5908], ["C", "4e", 0.3274, 0.6842, 0.3202], ["O", "4e", 0.0711, 0.1845, 0.4553], ["O", "4e", 0.1099, 0.5799, 0.3321], ["O", "4e", 0.4155, 0.7062, 0.2161], ["O", "4e", 0.4494, 0.7378, 0.9124]], "relaxed_in": "r²SCAN", "starting_structure": "a guess, made by putting other elements into another crystal's structure, and relaxing or resizing it with learned potentials"}, "values": {"neel_temperature_K": null}, "ground_state": {"method": "r²SCAN", "program": "dft", "energy_above_hull_meV_per_atom": 55, "magnetic_order": "antiferromagnetic"}, "notes_on_the_results": {"notes": ["None of the figures below is given as a value, since its spins lie on molecules or small clusters, whose atoms turn together, and the model takes each atom for a spin of its own.", "In this calculation it is an insulator. That is judged on a k-mesh, between whose points so narrow a gap may close. Its spins are Ag2 0.17 and O1 0.21 μB, as the DFT code shares out the whole cell's spin among its atoms, which gives them much of what they induce around them. Divalent silver is like divalent copper, for which KCuF₃ came out over four times too warm, and it has hardly been tested here.", "The chief couplings in meV, each with the first atom's number of such neighbours and how their spins lie: Ag2–O1 +12.0 (2 at 2.04 Å, parallel), −0.09 (1 at 3.76 Å, opposed), +2.7 (1 at 5.13 Å, parallel), +3.0 (1 at 5.24 Å, parallel); O1–O1 +2.2 (1 at 2.55 Å, parallel), −1.8 (1 at 3.99 Å, parallel), +0.18 (2 at 5.66 Å, parallel); Ag2–Ag2 +16.2 (1 at 3.18 Å, parallel), −0.31 (1 at 3.38 Å, opposed). They are chosen by strength, number and nearness, and the strongest left out is Ag2–Ag2 −2.0 (2 at 6.00 Å, parallel).", "All of one atom's couplings add up to: Ag2 +40.5, O1 +32.5 meV. In such a sum each counts as positive where it favours this order. The model fades them out between 7 and 14 Å, and each sum is of the faded ones, though the chief couplings are given whole. In the model, parallel spins lie 1.7 meV per spin above this order, with the structure held.", "In the model this order is stable against every small turn, so no spiral, canting or other order lies lower.", "In a classical Monte Carlo (UppASD) it orders at 30 K, against 142 K in mean field. The Curie–Weiss temperature is +123 K.", "Magnons, by UppASD's linear spin-wave theory without anisotropy: their band is 679 meV wide, and long waves travel at 17 km/s in the fastest direction and 8.8 in the slowest. The highest magnons lie above this calculation's gap of about 0.19 eV, though the theory assumes that they lie far below the electrons' own excitations. So their bandwidth may be far too high.", "With the same couplings, quantum spins that all had one S would have mean-field and Curie–Weiss temperatures (S + 1)/S times as large as these classical ones. But the model's moments differ in size, and if the real spins do too, no such factor holds.", "The remaining notes are on the crystal's structure and ground state.", "In r²SCAN, a gap as narrow as this crystal's is often half the real one, or less."]}, "run_times": {"this_property": ["r²SCAN single point (52 atoms, 24 k-points, spin-polarised, light settings): 22 s on 16 vCPUs (AMD EPYC).", "r²SCAN single point with exchange couplings (52 atoms, 48 k-points, spin-polarised): 67 min on 32 vCPUs (AMD EPYC).", "UppASD, classical Heisenberg Monte Carlo temperature scan with the model's ground state and spin waves (16 spins and 2,208 couplings per cell, supercells of some thousands of spins): 24 s on 16 vCPUs (AMD EPYC).", "Together these used 36 vCPU-hours."]}}